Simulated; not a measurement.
{"what": "Modifying a surface, as before an etch: added H, on bare Pd(100)", "coverage": "1 H atom in the cell, which is 0.8 per nm², or 1/16 for each (1×1) cell of the unreconstructed face", "series": "The coverage changes, through 1, 4, 8, 12, 16, 24 and 32 in the cell.", "method": "Plane-wave PAW DFT in our DFT code, with a smooth cutoff centred on 570 eV, a Γ-centred 3×3 mesh, a dipole correction, and Gaussian smearing of 0.2 eV, extrapolated to zero. Slabs and gases were relaxed in r²SCAN+rVV10. RPBE and rev-vdW-DF2 are single points on the r²SCAN+rVV10 structures and lattice, and of those only rev-vdW-DF2 has dispersion. The cell keeps the untreated lattice, so a modified layer can be strained. Energies have no zero-point, thermal or spin–orbit terms, and none is a barrier. Each slab's energy had a search for lower electronic states, spin-polarised ones included. Each gas is the lowest of a few shapes, in each functional's own lowest spin, which needn't be the measured ground state.", "starting_surface": "Pd₈₀, over 121.1 Å². The slab was cut from the bulk crystal, with 5 atomic layers. The lowest 2 are held at the bulk's places.", "search": "Basin hopping with short anneals, on the learned potentials PET-MAD-XS and PET-MAD-S (1.6), which have no spin, tried 6,265 structures, with the added atoms on the surface, in its bonds and beneath it. The lowest structures with other added elements were also tried here, first on a learned potential. The surface's own atoms could move, but none was added or lost. A structure didn't count if a molecule had come off (but for a hydride that hydrogen bonds hold), if two like added atoms had bonded, if one lay among the held atoms, or if it stood over 6 Å above the starting top. DFT calculated 5 of them and relaxed 3, with PET-MAD-S choosing the optimiser's steps. The lowest in this cell needn't be the real surface's form, nor one that it can reach.", "known_errors": "This kind's check against measurements passed for structures, and missed for energies and levels. In r²SCAN+rVV10, 25 bond lengths of adatoms on metals, Si and Ge were off by a mean 1.3% (0.03 Å), and the commonest site was right in all 30 layers, though for I on Ni(100) the lowest structure was a rebuilt one, and not the measured overlayer. It overbound H, O, Cl and I on metals by a mean 12% of the bond to the free atom (0.41 eV in 14 cases, against a mark of 8%), and by 28% in the four with a halogen. On those 14, rev-vdW-DF2 erred by 12% and RPBE by 5%. They take the lowest calculated coverage, which can be below the measured one. In r²SCAN+rVV10, eight changes of a work function, ionisation energy or electron affinity were off by a mean 38% (0.51 eV, against a mark of 25%), and 11 of 12 measured signs were right. The largest error was 87% (2.6 eV), for O on diamond, where the search found a rebuilt layer that the real surface needn't have. Against nine measured enthalpies of reactions among main-group gases, the bare electronic energies were off by a mean 2% (0.16 eV) in r²SCAN+rVV10, 8% in RPBE, 5% in rev-vdW-DF2 and 2% in HSE06. Against four of tungsten's fluorides, which also lack spin–orbit coupling, r²SCAN+rVV10 overbound by a mean 7% (0.9 eV). Removal energies haven't been checked against measurements, and aren't etch rates. They can jump by several eV between coverages, with how well the hole heals. Of about 1,600 whose remaining atoms another calculation also reached, a fifth were over 10% lower with the rest in its lowest known form. RPBE's removal energies can be far below the others'. In one test each on Si, TiN and HfO₂, relaxing the slabs in RPBE at its own volume raised them by 1, 5 and 19% (up to 0.65 eV), which closed under a fifth of that difference. A second search, twice as hard and from another seed, ended over 0.05 eV a cell above or below the first in 3 of 78 plain overlayers, and in 33 of 76 rebuilt layers. Those 33 differed by a median 3% of the mean reaction energy (0.04 eV), and four by over 10%. On the same structures and one k-point, VASP differed from our DFT code by a mean 0.7% in both 173 reaction energies (0.01 eV) and 100 removal energies (0.03 eV).", "doubts": ["Some of these results are doubtful; see the notes after them."], "lowest_structure_in_r²SCAN+rVV10": "The added atoms lie on the surface, and break none of its back bonds.", "reaction_energies_eV (negative is downhill)": [{"reaction": "1/2 H₂(g) → H(surface)", "mean_from_the_starting_surface": {"r²SCAN+rVV10": -0.57, "RPBE": -0.29, "rev-vdW-DF2": -0.47}, "methods_on_its_sign": "they agree"}, {"reaction": "H(g) → H(surface)", "mean_from_the_starting_surface": {"r²SCAN+rVV10": -2.9, "RPBE": -2.58, "rev-vdW-DF2": -2.9}, "methods_on_its_sign": "they agree"}], "taking_off_an_atom": {"about": "The energy to take one atom of the surface into the gas, alone or with ligands from within 5 Å. PET-MAD-S ranked up to 12 unlike atoms that have enough within that reach, mostly with only their own and the nearest others, and DFT relaxed what the easiest of those left behind. That had no further search, so each value is an upper bound on its reaction's energy in this cell. A lone atom was taken from a modified site. Bonds and moves are net changes, since a like atom can drop into the hole. Only these products were tried.", "from_this_surface": [{"leaves_as": "Pd(g)", "its_unpaired_electrons_in_r²SCAN+rVV10": 0, "energy_eV": {"r²SCAN+rVV10": 5.05, "RPBE": 3.51, "rev-vdW-DF2": 4.62}, "methods_on_the_sign": "they agree", "bonds_cut": {"Pd–Pd": 8, "Pd–H": 1}, "net_bonds_gained_by_the_rest": {"Pd–H": 1}, "atoms_tried": 1, "largest_move_of_the_rest_Å": 1.95, "doubts": ["Some of these results are doubtful; see the notes after them."], "notes_on_the_results": {"doubts": ["It's magnetic in r²SCAN+rVV10 (27.5 μB over all atoms) but hardly or not at all in RPBE, so that may be r²SCAN's known excess of magnetism.", "In r²SCAN+rVV10 the program warned of: unconfirmed state.", "In RPBE the program warned of: unconfirmed state.", "In rev-vdW-DF2 the program warned of: unconfirmed state."]}}], "from_the_starting_surface": [{"leaves_as": "Pd(g)", "its_unpaired_electrons_in_r²SCAN+rVV10": 0, "energy_eV": {"r²SCAN+rVV10": 5.07, "RPBE": 3.61, "rev-vdW-DF2": 4.66}, "methods_on_the_sign": "they agree", "bonds_cut": {"Pd–Pd": 8}, "atoms_tried": 1, "largest_move_of_the_rest_Å": 0.07, "doubts": ["Some of these results are doubtful; see the notes after them."], "notes_on_the_results": {"doubts": ["It's magnetic in r²SCAN+rVV10 (28.3 μB over all atoms) but hardly or not at all in RPBE, so that may be r²SCAN's known excess of magnetism.", "In r²SCAN+rVV10 the program warned of: unconfirmed state.", "In RPBE the program warned of: unconfirmed state.", "In rev-vdW-DF2 the program warned of: unconfirmed state."]}}]}, "the_modified_layer": {"about": "All in r²SCAN+rVV10, as means over each group. For the surface's own atoms, two numbers are the values before and after the modification. Bonds are judged by distance. A back bond joins two of the starting surface's atoms, other than H and terminal groups, and counts as broken once it's 25% longer or another atom has gone into it. ICOHP (more negative for a stronger covalent bond, and not a bond energy) and the bond order ICOBI come from our DFT code's own, still provisional projection, and compare only between bonds of the same elements. Bader's charges are left out where their basins are in doubt. Löwdin's depend on the projection, and show only trends.", "added_atoms": [{"atoms": "1 H, bonded to 2 Pd", "height_over_those_Å": 0.97, "Bader_charge_e": -0.09, "Löwdin_charge_e": -0.13, "H–Pd": {"length_Å": 1.698, "ICOHP_eV": -2.27, "ICOBI": 0.36}}], "lowest_and_highest_added_atom_over_the_starting_top_Å": [1.02, 1.02], "mean_distance_to_the_nearest_like_added_atom_Å": {"H": 11.0}, "the_surface's_atoms": [{"atoms": "2 Pd, bonded to 1 H of the added atoms", "rise_Å": 0.04, "Bader_charge_e": [-0.03, 0.01], "change_of_Löwdin_charge_e": 0.07, "size_of_the_Hirshfeld_moment_μB": [0.28, 0.14], "back_bonds_an_atom": {"before": 8.0, "kept": 8.0}, "kept_back_bonds": {"to": "Pd", "length_Å": [2.745, 2.763], "ICOHP_eV": [-0.94, -0.85], "ICOBI": [0.176, 0.157]}}], "broken_back_bonds_in_the_cell": 0, "the_cell's_net_and_summed_absolute_moments_μB": {"before": [28.15, 28.3], "after": [27.46, 27.5]}}, "levels_eV": {"work_function_before_and_after": {"r²SCAN+rVV10": [5.14, 5.19], "RPBE": [4.9, 4.95], "rev-vdW-DF2": [5.39, 5.42]}, "its_change": {"r²SCAN+rVV10": 0.05, "RPBE": 0.04, "rev-vdW-DF2": 0.04}}, "other_structures": {"others_that_r²SCAN+rVV10_relaxed_to_within_0.01_to_0.2_eV_a_cell": 1, "some_with_other_sites_or_bonds (which needn't be the next lowest)": [{"r²SCAN+rVV10_energy_above_this_one_eV_a_cell": 0.04, "added_atoms": "1 H bonded to 4 Pd. Broken bonds of the surface's own: 0."}, {"r²SCAN+rVV10_energy_above_this_one_eV_a_cell": 0.38, "added_atoms": "1 H bonded to 4 Pd, with at least one of those over 0.6 Å above it. Broken bonds of the surface's own: 0."}]}, "structure": {"about": "Relaxed in r²SCAN+rVV10, in Cartesian Å, and without its 32 deepest atoms.", "cell": [[11.004, 0.0, 0.0], [0.0, 11.004, 0.0], [0.0, 0.0, 27.0]], "added": ["H 6.87 2.75 10.77"], "others": ["Pd 6.88 1.36 9.80", "Pd 6.88 4.14 9.80", "Pd 9.64 1.37 9.75", "Pd 9.64 4.13 9.75", "Pd 4.12 1.37 9.75", "Pd 4.12 4.13 9.75", "Pd 6.88 9.63 9.75", "Pd 6.88 6.88 9.75", "Pd 9.63 6.88 9.75", "Pd 9.63 9.63 9.75", "Pd 4.13 6.88 9.75", "Pd 4.13 9.63 9.75", "Pd 1.38 6.88 9.75", "Pd 1.38 9.63 9.75", "Pd 1.38 1.38 9.75", "Pd 1.38 4.13 9.75", "Pd 8.25 2.75 7.84", "Pd 5.50 2.75 7.84", "Pd 8.25 5.50 7.83", "Pd 8.25 0.00 7.83", "Pd 5.50 5.50 7.83", "Pd 5.50 0.00 7.83", "Pd 11.00 8.25 7.83", "Pd 2.75 8.25 7.83", "Pd 11.00 5.50 7.83", "Pd 11.00 0.00 7.83", "Pd 2.75 5.50 7.83", "Pd 2.75 0.00 7.83", "Pd 5.50 8.25 7.83", "Pd 8.25 8.25 7.83", "Pd 0.00 2.75 7.82", "Pd 2.75 2.75 7.82", "Pd 6.88 6.87 5.89", "Pd 6.88 9.63 5.89", "Pd 6.88 4.12 5.89", "Pd 6.88 1.38 5.89", "Pd 1.38 6.88 5.89", "Pd 1.38 9.63 5.89", "Pd 9.63 4.13 5.89", "Pd 9.63 1.37 5.89", "Pd 4.13 4.13 5.89", "Pd 4.13 1.37 5.89", "Pd 1.38 4.13 5.89", "Pd 1.38 1.37 5.89", "Pd 9.63 6.88 5.88", "Pd 9.63 9.63 5.88", "Pd 4.12 6.88 5.88", "Pd 4.12 9.63 5.88"]}, "notes_on_the_results": {"doubts": ["It's magnetic in r²SCAN+rVV10 (27.5 μB over all atoms) but hardly or not at all in RPBE, so that may be r²SCAN's known excess of magnetism.", "In r²SCAN+rVV10 the program warned of: unconfirmed state.", "In RPBE the program warned of: unconfirmed state.", "In rev-vdW-DF2 the program warned of: unconfirmed state.", "Of the starting surface: It's magnetic in r²SCAN+rVV10 (28.3 μB over all atoms) but hardly or not at all in RPBE, so that may be r²SCAN's known excess of magnetism.", "Of the starting surface: In r²SCAN+rVV10 the program warned of: unconfirmed state.", "Of the starting surface: In RPBE the program warned of: unconfirmed state.", "Of the starting surface: In rev-vdW-DF2 the program warned of: unconfirmed state."]}, "run_times": ["r²SCAN+rVV10 relaxation of the starting surface in our DFT code, with other functionals' single points (80 atoms): 10,379 s on 16 vCPUs (Intel Xeon).", "r²SCAN+rVV10 relaxations of a gas in our DFT code, with other functionals' single points, 3 runs (1 to 2 atoms): 29 to 261 s each on 8 vCPUs (AMD EPYC).", "relaxations with the treatment undone, on the learned potential PET-MAD-S (1.6): 14 s on 32 vCPUs (AMD EPYC 9755).", "r²SCAN+rVV10 relaxations of the surfaces that products leave behind, in our DFT code, with other functionals' single points, 2 runs (79 to 80 atoms): 2,116 to 4,784 s each on 32 vCPUs (AMD EPYC, AMD EPYC 9755).", "basin hopping on the learned potentials PET-MAD-XS and PET-MAD-S (1.6), 2 runs (81 atoms): 635 to 926 s each on 16 vCPUs (AMD EPYC, Intel Xeon).", "r²SCAN+rVV10 relaxations of a coverage's candidates in our DFT code, with other functionals' single points (81 atoms): 6,789 s on 32 vCPUs (AMD EPYC 9755).", "relaxations with a learned potential, and not DFT (81 atoms): 1 s on one shared H100."]}